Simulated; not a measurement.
{"formula": "Sc4Ru5Al", "space_group": "P4/mmm", "property": "Mössbauer parameters", "of": {"nucleus": "99Ru"}, "method": {"name": "r²SCAN", "program": "dft", "known_error": "In our tests its isomer shifts missed 11 measured ones by 0.06 mm/s on average, of a range of 1.9."}, "notes": ["The parameters are for atoms at rest. Velocities are for the γ ray of 89.4 keV. The coupling is eQVzz, for the excited level's tabulated quadrupole moment Q of +231 mb (Stone, IAEA, INDC(NDS)-0833, 2021). A site's number counts its element's sites in the structure's order.", "The hyperfine field rests on the calculated magnetic order, leaves out its orbital and dipolar parts, which can be as large, and isn't given as a value. In our tests on two oxides, with parallel spins, it was 0.9 and 2.9 times the measured one.", "The isomer shift is against Ru metal, from the density at the nucleus by a straight line that is fitted to the measured shifts of 11 sites. Four of those are complex ions, which we calculated in salts of our own choice. We haven't compared this nucleus's calculated couplings with measured ones.", "The gradients are those of the magnetic state, whose order, uneven filling of the orbitals or slight distortion can give a site a gradient or an asymmetry that the structure's symmetry forbids."], "caution": "The crystal's structure or ground state is in some doubt; see the notes after the results.", "values": {"sites": {"Ru1": {"isomer_shift_mm_per_s": -0.1, "quadrupole_coupling_mm_per_s": 0.08, "Vzz_1e21_V_per_m2": 1.02, "asymmetry": 0, "Vzz_axis": "along c", "contact_hyperfine_field_T": null}, "Ru2": {"isomer_shift_mm_per_s": -0.1, "quadrupole_coupling_mm_per_s": 0.04, "Vzz_1e21_V_per_m2": 0.55, "asymmetry": 0, "Vzz_axis": "along c", "contact_hyperfine_field_T": null}, "Ru3": {"isomer_shift_mm_per_s": -0.31, "quadrupole_coupling_mm_per_s": 0.14, "Vzz_1e21_V_per_m2": 1.82, "asymmetry": 0, "Vzz_axis": "along c (towards a neighbouring Ru)", "contact_hyperfine_field_T": null}}, "mean_isomer_shift_mm_per_s": -0.18}, "structure": {"cell": {"a": 3.164, "c": 15.685}, "sites": [["Sc", "2g", 0, 0, 0.1025], ["Sc", "2g", 0, 0, 0.3076], ["Ru", "1c", 0.5, 0.5, 0], ["Ru", "2h", 0.5, 0.5, 0.2051], ["Ru", "2h", 0.5, 0.5, 0.4112], ["Al", "1b", 0, 0, 0.5]], "relaxed_in": "r²SCAN", "starting_structure": "a calculated one from the Alexandria database"}, "ground_state": {"method": "r²SCAN", "program": "dft", "energy_above_hull_meV_per_atom": 18, "magnetic_order": "ferromagnetic", "kind_of_order_is_decided_in_this_method": false}, "notes_on_the_results": {"notes": ["At Ru1 the calculation gives a contact hyperfine field of −0.1 T, counted as positive along the crystal's net spin moment.", "At Ru2 the calculation gives a contact hyperfine field of −0.2 T, counted as positive along the crystal's net spin moment.", "At Ru3 the calculation gives a contact hyperfine field of −2.4 T, counted as positive along the crystal's net spin moment.", "By Löwdin's projections, Ru1's d orbitals hold 7.62 electrons, and dxy + dx²−y² − (dxz + dyz)/2 − dz² is −0.01, with z along the axis of Vzz; Ru2's d orbitals hold 7.62 electrons, and dxy + dx²−y² − (dxz + dyz)/2 − dz² is 0.00, with z along the axis of Vzz; Ru3's d orbitals hold 7.57 electrons, and dxy + dx²−y² − (dxz + dyz)/2 − dz² is −0.01, with z along the axis of Vzz. These counts move charge from anions to cations, so they compare only between sites with like neighbours, and to about 0.03 electron. A positive imbalance makes Vzz more positive, but uneven p orbitals, which aren't counted, often outweigh it.", "The remaining notes are on the crystal's structure and ground state.", "The magnetic order is undecided, since the lowest states are too close to rank with confidence. DFT often gives a metal weak moments that the real one lacks, so this one's may not be real."]}, "run_times": {"this_property": ["r²SCAN single point with electric field gradients, 2 runs (10 atoms, spin-polarised): 35 s (1,176 k-points) and 81 s (2,592 k-points) on 16 vCPUs (AMD EPYC).", "r²SCAN single point (10 atoms, 576 k-points, spin-polarised): 25 s on 16 vCPUs (AMD EPYC).", "Together these used 38 vCPU-minutes."]}}